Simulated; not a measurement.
{"material": "Ni₂Ge on InAlAs₂(001)", "family": "semiconductors under one contact", "design": {"semiconductor": "InAlAs2", "face": "(001)", "contact": "Ni2Ge"}, "name": "Ni₂Ge on InAlAs₂(001)", "semiconductor": "InAlAs2", "semiconductor_face": "(001)", "contact": "Ni2Ge", "contact_structure": "Co₂Si type", "contact_space_group": "Pnma", "spin": "none, so any magnetic order is left out", "terminating_element": null, "segregated_element": null, "method": "Periodic cells of alternating semiconductor and contact, each with two interfaces and its own orientation of the contact, which takes the strain. The learned potential PET-MAD chose each cell's endings and arrangement. Our DFT code then relaxed all but the semiconductor's middle in r²SCAN (PAW, 480 eV). A barrier joins r²SCAN's Fermi level to the bulk's HSE06 band edges through the electrostatic potential in that middle, with spin–orbit coupling in the valence edge. It and the interface energy are means of the cell's two interfaces. The interface energy is against the bulk semiconductor and the strained contact, whose strain energy is the learned potential's, at the chemical potentials given, which are in the middle of any range that is left free, and against the pure element for any added atoms. That with no reservoir has each cell at the potentials that favour it least, of those that the two crystals allow with the difference between the two mixed elements held as given. A relaxation has settled once its forces are under 0.12 eV/Å and the next step promises under 0.03 eV, or once they are under 0.35 eV/Å and two steps have gained under 0.03 eV.", "check_against_measurements": {"summary": "The calculated electron barriers were compared with 84 published values, for cleanly laid metals and a few silicides on 16 semiconductors, and their difference between two semiconductors under one contact was 0.42 eV off (root mean square), or 0.38 eV without two partly finished cases. Diamond, SiC, GaN and ZnO were then set aside, as their barriers had been 0.6 to 1.2 eV off in separate checks of changing the contact, and on the other eleven it was 0.30 eV off, against 0.58 eV for predicting none, with barriers that were 0.16 eV too low on average, and nearly 0.4 eV on ZnS, ZnTe and CdTe. The difference between two contacts on one III–V crystal was worse than predicting none, and so was that between two nitrides or other such compounds on Si or Ge. On Ge, counting a later comparison, six of the seven contacts that were calculated under 0.35 eV measure 0.49 to 0.60. The ordered alloys, InAs, GaSb, AlSb, AlP, BP, BAs, BeTe, CdSe, the polar faces of CdS, compound contacts on any of these but Si and Ge, hole barriers, interface energies and the effect of changing the face are unchecked.", "properties": {"electron barrier": {"bar": "missed, with an error in a change of 0.42 eV, against a bar of 0.40 and 1.50 for predicting no change, once two partly finished cases are counted", "least_change_taken_as_resolved": "0.45 eV"}}, "failed": {"a barrier's change between two contacts on one III–V crystal": "an error in a change of 0.22 eV, against a bar of 0.40 and 0.17 for predicting no change", "a barrier's change between two nitrides or other such compounds on Si or Ge": "an error in a change of 0.36 eV, against a bar of 0.40 and 0.26 for predicting no change"}}, "notes": ["with one cell, the barrier is that of the arrangement found, and another search could give a different one", "arsenic's chemical potential is against its layers as r²SCAN relaxed them, which lie much further apart than in grey arsenic", "every interface is clean and at 0 K; the search lets the outer 3 to 4 Å of each crystal mix, which for a reactive metal can take up most or all of the contact, as that may be only 11 Å thick", "the search is short and can miss the lowest arrangement, and the barriers have no image lowering or band bending", "the k-mesh is shifted to leave out the zone's centre, so states at a band's very edge aren't sampled; a negative barrier means that the Fermi level lies in the band, and its size is rough", "VASP supplied the band edges' small steps from the k-mesh to the true extrema, and the spin–orbit shift", "the two mixed elements' chemical potentials differ as the energies of formation of InAs and AlAs do, or as nearly as the contact allows", "InAlAs₂ is an ordered crystal, which stands for the alloy with equal parts"], "caution": "Some of these results are doubtful; see the notes after them.", "electron_barrier_eV": 0.75, "hole_barrier_eV": 0.61, "hse06_band_gap_eV": 1.36, "interface_energy_J_per_m2": 0.81, "interface_energy_with_no_reservoir_J_per_m2": 0.88, "values_are": "means over the cells", "cells_without_a_result": 0, "barrier_standard_error_eV": 0.14, "barrier_standard_error_is": "from the 0.14 eV by which such a contact's cells usually scatter", "chemical_potentials_against_the_elements_eV": {"In": -0.37, "Al": -0.85, "As": -0.37, "Ni": -0.19, "Ge": -0.39}, "cells": [{"contact_face": "(010)", "contact_strains_percent": [-0.0, -5.7], "area_angstrom2": 103.6, "formula": "Al24As56Ge42In30Ni85", "electron_barrier_eV": 0.75, "hole_barrier_eV": 0.61, "interface_energy_J_per_m2": 0.81, "rough_electron_barriers_at_the_semiconductors_upper_and_lower_faces_from_the_field_in_its_middle_eV": [0.85, 0.65], "k_mesh": [4, 2, 1], "largest_force_eV_per_angstrom": 0.04, "relaxation_settled": true, "thickest_mixed_layer_angstrom": 0.0, "contact_atoms": 127, "contact_atoms_over_3.6_angstrom_from_the_semiconductors": 88, "structure_from_the_learned_potential": {"lattice_angstrom": [[8.311, 0.0, 0.0], [0.0, 12.467, 0.0], [-0.425, 2.006, 41.386]], "species": ["Ni", "Ni", "Ni", "Ni", "Ni", "Ni", "Ni", "Ni", "Ge", "Ge", "Ge", "Ni", "Ge", "Ni", "Ni", "Ge", "Ge", "Ni", "Ni", "Ni", "Ni", "Ge", "Ge", "Ge", "Ge", "Ni", "Ge", "Ni", "Ni", "Ge", "Ni", "Ni", "Ni", "Ni", "Ni", "Ni", "As", "Ni", "As", "As", "As", "As", "As", "In", "In", "In", "In", "In", "In", "As", "As", "As", "As", "As", "As", "Al", "Al", "Al", "Al", "Al", "Al", "As", "As", "As", "As", "As", "As", "In", "In", "In", "In", "In", "In", "As", "As", "As", "As", "As", "As", "Al", "Al", "Al", "Al", "Al", "Al", "As", "As", "As", "As", "As", "As", "In", "In", "In", "In", "In", "In", "As", "As", "As", "As", "As", "As", "Al", "Al", "Al", "Al", "Al", "Al", "As", "As", "As", "As", "As", "As", "In", "In", "In", "In", "In", "In", "As", "As", "As", "As", "As", "As", "Al", "Al", "Al", "Al", "Al", "Al", "As", "As", "As", "As", "As", "As", "In", "In", "In", "In", "In", "In", "As", "As", "Ni", "Ni", "Ni", "Ni", "Ni", "Ge", "Ni", "Ge", "Ni", "Ge", "Ge", "Ni", "Ni", "Ge", "Ge", "Ni", "Ni", "Ni", "Ni", "Ge", "Ge", "Ni", "Ge", "Ge", "Ge", "Ge", "Ni", "Ni", "Ni", "Ni", "Ni", "Ni", "Ni", "Ni", "Ni", "Ni", "Ni", "Ni", "Ni", "Ge", "Ge", "Ge", "Ni", "Ni", "Ni", "Ni", "Ni", "Ni", "Ni", "Ni", "Ni", "Ge", "Ge", "Ge", "Ni", "Ni", "Ni", "Ni", "Ni", "Ni", "Ge", "Ge", "Ge", "Ni", "Ni", "Ni", "Ni", "Ni", "Ni", "Ge", "Ge", "Ge", "Ni", "Ni", "Ni", "Ge", "Ge", "Ge", "Ni", "Ni", "Ni", "Ni", "Ni", "Ni", "Ni", "Ni", "Ni", "Ge", "Ge", "Ge"], "cartesian_positions_angstrom": [[7.481, 5.941, -15.777], [4.472, 6.501, -15.779], [1.693, 10.64, -15.768], [4.52, 10.179, -15.71], [7.118, 2.426, -15.635], [7.188, 10.504, -15.786], [1.936, 1.825, -15.58], [4.489, 2.304, -15.666], [6.13, 8.143, -15.703], [5.693, 4.454, -15.57], [0.1, 0.321, -15.588], [1.74, 6.416, -15.518], [0.623, 3.959, -15.451], [5.729, 0.096, -15.626], [0.215, 8.382, -15.56], [3.349, 12.325, -15.523], [2.811, 8.565, -15.422], [3.0, 4.292, -15.418], [4.55, 8.247, -13.858], [7.365, 4.353, -13.744], [1.71, 12.348, -13.764], [5.928, 1.658, -13.74], [5.451, 10.796, -13.679], [3.63, 6.004, -13.652], [8.147, 6.704, -13.659], [0.189, 1.958, -13.626], [0.732, 9.965, -13.68], [7.536, 11.732, -13.691], [3.071, 10.254, -13.528], [2.614, 2.737, -13.527], [4.738, 3.867, -13.529], [7.003, 8.854, -13.561], [1.56, 5.093, -13.192], [1.932, 7.713, -13.243], [5.899, 6.279, -12.881], [5.852, 0.036, -12.022], [3.391, 12.247, -12.032], [4.193, 1.941, -12.04], [0.378, 3.558, -11.918], [0.057, 0.38, -11.917], [3.207, 8.812, -11.678], [6.033, 4.145, -11.687], [5.745, 8.335, -11.672], [1.916, 6.251, -10.81], [6.216, 10.744, -10.235], [2.14, 2.0, -10.277], [6.167, 1.732, -10.097], [2.343, 10.785, -9.97], [6.085, 6.235, -10.006], [0.07, 6.258, -8.793], [0.055, 10.41, -8.711], [3.85, 6.211, -8.726], [0.023, 2.056, -8.597], [4.124, 2.071, -8.476], [4.349, 10.402, -8.371], [0.047, -0.009, -7.258], [8.306, 4.186, -7.324], [8.335, 8.302, -7.342], [4.205, 0.015, -7.11], [4.095, 4.211, -7.258], [4.12, 8.233, -7.251], [6.313, 0.008, -5.868], [6.219, 4.183, -5.954], [6.252, 8.281, -5.954], [2.086, -0.006, -5.872], [2.032, 4.161, -5.905], [2.051, 8.306, -5.912], [6.233, 10.389, -4.298], [6.233, 2.078, -4.298], [6.233, 6.233, -4.298], [2.078, 10.389, -4.298], [2.078, 2.078, -4.298], [2.078, 6.233, -4.298], [0.0, 10.389, -2.695], [0.0, 2.078, -2.695], [0.0, 6.233, -2.695], [4.156, 10.389, -2.695], [4.156, 2.078, -2.695], [4.156, 6.233, -2.695], [0.0, 0.0, -1.348], [8.311, 4.156, -1.348], [8.311, 8.311, -1.348], [4.156, 0.0, -1.348], [4.156, 4.156, -1.348], [4.156, 8.311, -1.348], [6.233, 0.0, 0.0], [6.233, 4.156, 0.0], [6.233, 8.311, 0.0], [2.078, 0.0, 0.0], [2.078, 4.156, 0.0], [2.078, 8.311, 0.0], [6.233, 10.389, 1.603], [6.233, 2.078, 1.603], [6.233, 6.233, 1.603], [2.078, 10.389, 1.603], [2.078, 2.078, 1.603], [2.078, 6.233, 1.603], [0.0, 10.389, 3.206], [0.0, 2.078, 3.206], [0.0, 6.233, 3.206], [4.156, 10.389, 3.206], [4.156, 2.078, 3.206], [4.156, 6.233, 3.206], [0.0, 0.0, 4.554], [8.311, 4.156, 4.554], [8.311, 8.311, 4.554], [4.156, 0.0, 4.554], [4.156, 4.156, 4.554], [4.156, 8.311, 4.554], [6.246, -0.016, 5.898], [6.244, 4.158, 5.911], [6.246, 8.311, 5.895], [2.064, -0.012, 5.9], [2.066, 4.146, 5.908], [2.065, 8.312, 5.891], [6.256, 2.062, 7.498], [2.044, 6.239, 7.497], [2.035, 2.059, 7.514], [6.262, 10.378, 7.516], [6.267, 6.247, 7.515], [2.046, 10.378, 7.513], [4.153, 2.025, 9.049], [4.148, 6.277, 9.046], [4.154, 10.373, 9.064], [8.293, 2.057, 9.181], [0.001, 10.373, 9.184], [0.011, 6.239, 9.18], [4.152, 4.154, 10.279], [4.147, 12.425, 10.415], [4.157, 8.328, 10.435], [8.301, 4.151, 10.537], [8.276, 12.446, 10.556], [0.04, 8.303, 10.573], [2.194, 4.111, 11.718], [6.1, 4.196, 11.731], [2.117, 12.436, 11.836], [6.192, 8.279, 11.854], [6.146, 12.343, 11.859], [2.165, 8.395, 11.898], [5.71, 2.066, 13.243], [2.594, 6.198, 13.301], [2.61, 2.04, 13.39], [5.687, 6.238, 13.472], [5.795, 10.253, 13.55], [2.501, 10.495, 13.591], [0.014, 2.798, 14.119], [8.28, 5.446, 14.158], [4.203, 2.268, 15.429], [4.103, 5.907, 15.531], [6.892, 1.783, 15.646], [1.398, 6.445, 15.702], [4.17, 10.31, 15.68], [0.318, 12.277, 15.732], [6.92, 10.692, 15.771], [7.934, 8.441, 15.822], [1.31, 10.056, 15.796], [3.034, 8.145, 15.85], [5.21, 0.083, 15.822], [1.424, 2.02, 15.851], [6.902, 6.153, 15.944], [5.738, 3.986, 16.002], [2.544, 4.22, 15.985], [5.528, 8.239, 16.022], [2.774, 12.333, 15.99], [0.041, 4.098, 16.133], [6.916, 0.13, 17.658], [5.186, 6.545, 17.71], [3.107, 1.642, 17.581], [1.335, 8.41, 17.747], [8.005, 2.322, 17.747], [2.456, 10.693, 17.763], [5.854, 9.91, 17.718], [0.311, 5.82, 17.798], [4.162, 4.357, 17.837], [5.399, 2.144, 17.774], [2.661, 6.328, 17.91], [8.203, 10.474, 17.929], [1.167, 0.37, 17.898], [3.891, 8.711, 17.95], [7.201, 7.735, 18.003], [4.474, 11.859, 17.964], [6.753, 4.427, 18.088], [1.676, 3.587, 18.065], [0.122, 4.32, 19.963], [2.848, 0.128, 19.797], [5.598, 8.436, 19.836], [8.252, 12.29, 19.76], [2.707, 8.133, 19.837], [5.406, 4.04, 19.912], [6.296, 11.031, 19.723], [0.763, 6.864, 19.831], [3.563, 2.618, 19.664], [1.139, 1.986, 19.904], [3.916, 10.298, 19.925], [6.705, 6.151, 19.952], [6.94, 2.263, 19.817], [1.455, 10.445, 19.864], [4.233, 6.284, 19.854], [5.224, 0.694, 19.758], [7.976, 8.974, 19.816], [2.469, 4.792, 19.886], [6.906, 0.372, 21.686], [1.344, 8.671, 21.814], [4.133, 4.55, 21.913], [1.089, 0.215, 21.734], [3.841, 8.518, 21.83], [6.644, 4.346, 21.848], [2.873, 1.691, 21.719], [5.638, 9.971, 21.708], [0.1, 5.838, 21.856], [1.756, 3.78, 21.886], [4.533, 12.084, 21.724], [7.28, 7.926, 21.78], [7.994, 10.529, 21.736], [2.424, 6.368, 21.799], [5.196, 2.212, 21.764], [8.125, 2.499, 21.813], [2.567, 10.824, 21.845], [5.318, 6.669, 21.86], [0.041, 4.295, 23.772], [2.804, 0.175, 23.578], [5.624, 8.504, 23.638], [8.261, 12.372, 23.72], [2.624, 8.304, 23.803], [5.504, 3.974, 23.818], [6.369, 11.031, 23.613], [0.827, 6.822, 23.855], [3.54, 2.704, 23.728], [1.148, 2.038, 23.83], [3.946, 10.392, 23.806], [6.662, 6.155, 23.771], [6.934, 2.08, 23.741], [1.411, 10.508, 23.848], [4.073, 6.474, 23.82], [5.135, 0.618, 23.748], [7.986, 8.98, 23.746], [2.418, 4.838, 23.866]]}, "structure_relaxed_in_r2scan": {"lattice_angstrom": [[8.311, 0.0, 0.0], [0.0, 12.467, 0.0], [-0.428, 2.004, 41.393]], "species": ["Ni", "Ni", "Ni", "Ni", "Ni", "Ni", "Ni", "Ni", "Ge", "Ge", "Ge", "Ni", "Ge", "Ni", "Ni", "Ge", "Ge", "Ni", "Ni", "Ni", "Ni", "Ge", "Ge", "Ge", "Ge", "Ni", "Ge", "Ni", "Ni", "Ge", "Ni", "Ni", "Ni", "Ni", "Ni", "Ni", "As", "Ni", "As", "As", "As", "As", "As", "In", "In", "In", "In", "In", "In", "As", "As", "As", "As", "As", "As", "Al", "Al", "Al", "Al", "Al", "Al", "As", "As", "As", "As", "As", "As", "In", "In", "In", "In", "In", "In", "As", "As", "As", "As", "As", "As", "Al", "Al", "Al", "Al", "Al", "Al", "As", "As", "As", "As", "As", "As", "In", "In", "In", "In", "In", "In", "As", "As", "As", "As", "As", "As", "Al", "Al", "Al", "Al", "Al", "Al", "As", "As", "As", "As", "As", "As", "In", "In", "In", "In", "In", "In", "As", "As", "As", "As", "As", "As", "Al", "Al", "Al", "Al", "Al", "Al", "As", "As", "As", "As", "As", "As", "In", "In", "In", "In", "In", "In", "As", "As", "Ni", "Ni", "Ni", "Ni", "Ni", "Ge", "Ni", "Ge", "Ni", "Ge", "Ge", "Ni", "Ni", "Ge", "Ge", "Ni", "Ni", "Ni", "Ni", "Ge", "Ge", "Ni", "Ge", "Ge", "Ge", "Ge", "Ni", "Ni", "Ni", "Ni", "Ni", "Ni", "Ni", "Ni", "Ni", "Ni", "Ni", "Ni", "Ni", "Ge", "Ge", "Ge", "Ni", "Ni", "Ni", "Ni", "Ni", "Ni", "Ni", "Ni", "Ni", "Ge", "Ge", "Ge", "Ni", "Ni", "Ni", "Ni", "Ni", "Ni", "Ge", "Ge", "Ge", "Ni", "Ni", "Ni", "Ni", "Ni", "Ni", "Ge", "Ge", "Ge", "Ni", "Ni", "Ni", "Ge", "Ge", "Ge", "Ni", "Ni", "Ni", "Ni", "Ni", "Ni", "Ni", "Ni", "Ni", "Ge", "Ge", "Ge"], "cartesian_positions_angstrom": [[7.462, 5.932, -15.795], [4.504, 6.515, -15.793], [1.705, 10.636, -15.795], [4.493, 10.194, -15.702], [7.124, 2.412, -15.664], [7.206, 10.51, -15.772], [1.939, 1.849, -15.575], [4.484, 2.293, -15.623], [6.134, 8.174, -15.697], [5.684, 4.441, -15.587], [0.125, 0.326, -15.608], [1.742, 6.419, -15.523], [0.6, 3.969, -15.473], [5.73, 0.102, -15.646], [0.211, 8.376, -15.564], [3.346, 12.339, -15.523], [2.806, 8.564, -15.418], [2.984, 4.288, -15.448], [4.545, 8.269, -13.845], [7.341, 4.341, -13.739], [1.716, 12.362, -13.792], [5.958, 1.659, -13.741], [5.463, 10.77, -13.686], [3.609, 6.025, -13.69], [8.131, 6.69, -13.676], [0.136, 1.929, -13.607], [0.708, 10.007, -13.707], [7.508, 11.8, -13.715], [3.058, 10.262, -13.515], [2.594, 2.747, -13.502], [4.713, 3.887, -13.558], [7.027, 8.843, -13.55], [1.555, 5.1, -13.201], [1.906, 7.73, -13.276], [5.868, 6.267, -12.883], [5.817, 0.028, -12.007], [3.4, 12.276, -12.033], [4.23, 1.981, -12.041], [0.375, 3.557, -11.929], [0.038, 0.362, -11.895], [3.21, 8.786, -11.677], [5.984, 4.127, -11.684], [5.759, 8.331, -11.656], [1.943, 6.268, -10.834], [6.21, 10.741, -10.231], [2.165, 1.994, -10.269], [6.203, 1.728, -10.097], [2.349, 10.772, -10.004], [6.086, 6.226, -10.022], [0.081, 6.25, -8.804], [0.066, 10.412, -8.708], [3.85, 6.202, -8.726], [0.049, 2.055, -8.583], [4.148, 2.068, -8.47], [4.336, 10.399, -8.372], [0.047, -0.013, -7.249], [8.309, 4.185, -7.319], [8.334, 8.301, -7.348], [4.197, 0.01, -7.111], [4.101, 4.204, -7.254], [4.119, 8.23, -7.252], [6.307, 0.005, -5.86], [6.221, 4.181, -5.942], [6.251, 8.283, -5.948], [2.085, -0.006, -5.861], [2.037, 4.162, -5.896], [2.049, 8.308, -5.905], [6.233, 10.389, -4.298], [6.233, 2.078, -4.298], [6.233, 6.233, -4.298], [2.078, 10.389, -4.298], [2.078, 2.078, -4.298], [2.078, 6.233, -4.298], [0.0, 10.389, -2.695], [0.0, 2.078, -2.695], [0.0, 6.233, -2.695], [4.156, 10.389, -2.695], [4.156, 2.078, -2.695], [4.156, 6.233, -2.695], [0.0, 0.0, -1.348], [8.311, 4.156, -1.348], [8.311, 8.311, -1.348], [4.156, 0.0, -1.348], [4.156, 4.156, -1.348], [4.156, 8.311, -1.348], [6.233, 0.0, 0.0], [6.233, 4.156, 0.0], [6.233, 8.311, 0.0], [2.078, 0.0, 0.0], [2.078, 4.156, 0.0], [2.078, 8.311, 0.0], [6.233, 10.389, 1.603], [6.233, 2.078, 1.603], [6.233, 6.233, 1.603], [2.078, 10.389, 1.603], [2.078, 2.078, 1.603], [2.078, 6.233, 1.603], [0.0, 10.389, 3.206], [0.0, 2.078, 3.206], [0.0, 6.233, 3.206], [4.156, 10.389, 3.206], [4.156, 2.078, 3.206], [4.156, 6.233, 3.206], [0.0, 0.0, 4.554], [8.311, 4.156, 4.554], [8.311, 8.311, 4.554], [4.156, 0.0, 4.554], [4.156, 4.156, 4.554], [4.156, 8.311, 4.554], [6.245, -0.012, 5.9], [6.242, 4.159, 5.913], [6.245, 8.312, 5.898], [2.065, -0.009, 5.904], [2.068, 4.146, 5.91], [2.065, 8.312, 5.895], [6.258, 2.063, 7.501], [2.044, 6.239, 7.498], [2.038, 2.06, 7.518], [6.264, 10.381, 7.513], [6.266, 6.247, 7.517], [2.044, 10.379, 7.511], [4.156, 2.028, 9.043], [4.145, 6.273, 9.037], [4.153, 10.371, 9.047], [8.294, 2.063, 9.175], [-0.001, 10.372, 9.174], [0.01, 6.233, 9.173], [4.153, 4.155, 10.285], [4.155, 12.42, 10.406], [4.14, 8.327, 10.425], [8.3, 4.15, 10.544], [8.283, 12.448, 10.55], [0.028, 8.299, 10.566], [2.194, 4.105, 11.725], [6.101, 4.208, 11.739], [2.125, 12.442, 11.826], [6.176, 8.27, 11.838], [6.155, 12.348, 11.85], [2.148, 8.395, 11.894], [5.71, 2.067, 13.251], [2.6, 6.2, 13.304], [2.617, 2.028, 13.41], [5.686, 6.255, 13.496], [5.782, 10.25, 13.528], [2.508, 10.5, 13.584], [0.015, 2.78, 14.104], [8.283, 5.46, 14.143], [4.218, 2.253, 15.437], [4.1, 5.876, 15.537], [6.909, 1.723, 15.637], [1.408, 6.458, 15.69], [4.175, 10.313, 15.657], [0.32, 12.29, 15.762], [6.969, 10.659, 15.713], [7.953, 8.408, 15.848], [1.278, 10.053, 15.763], [3.054, 8.134, 15.901], [5.207, 0.07, 15.868], [1.435, 2.036, 15.85], [6.898, 6.147, 15.945], [5.757, 3.955, 16.03], [2.517, 4.234, 16.013], [5.529, 8.239, 16.031], [2.771, 12.335, 16.009], [0.012, 4.089, 16.119], [6.916, 0.08, 17.642], [5.175, 6.538, 17.702], [3.124, 1.65, 17.577], [1.348, 8.41, 17.733], [7.971, 2.312, 17.756], [2.424, 10.682, 17.742], [5.882, 9.947, 17.671], [0.317, 5.825, 17.775], [4.158, 4.336, 17.833], [5.422, 2.12, 17.768], [2.666, 6.317, 17.898], [8.214, 10.46, 17.928], [1.174, 0.405, 17.922], [3.929, 8.754, 17.977], [7.178, 7.732, 18.023], [4.438, 11.826, 18.0], [6.753, 4.454, 18.113], [1.658, 3.551, 18.084], [0.142, 4.346, 19.968], [2.865, 0.149, 19.821], [5.622, 8.468, 19.868], [8.24, 12.302, 19.75], [2.69, 8.151, 19.815], [5.378, 4.071, 19.911], [6.312, 10.998, 19.724], [0.777, 6.84, 19.821], [3.573, 2.602, 19.679], [1.117, 1.978, 19.94], [3.901, 10.291, 19.962], [6.701, 6.152, 19.974], [6.918, 2.324, 19.847], [1.449, 10.491, 19.878], [4.225, 6.341, 19.858], [5.253, 0.695, 19.747], [8.003, 8.97, 19.811], [2.492, 4.798, 19.873], [6.921, 0.408, 21.662], [1.368, 8.696, 21.797], [4.145, 4.585, 21.908], [1.091, 0.175, 21.735], [3.839, 8.49, 21.818], [6.645, 4.334, 21.842], [2.852, 1.694, 21.734], [5.613, 9.987, 21.723], [0.094, 5.832, 21.863], [1.761, 3.786, 21.882], [4.535, 12.113, 21.723], [7.31, 7.922, 21.79], [7.963, 10.507, 21.751], [2.397, 6.357, 21.803], [5.166, 2.21, 21.788], [8.127, 2.512, 21.828], [2.58, 10.828, 21.861], [5.331, 6.685, 21.857], [0.052, 4.315, 23.782], [2.815, 0.196, 23.577], [5.634, 8.522, 23.614], [8.242, 12.375, 23.72], [2.623, 8.302, 23.811], [5.483, 3.977, 23.815], [6.345, 11.054, 23.614], [0.803, 6.85, 23.846], [3.53, 2.72, 23.744], [1.138, 2.026, 23.825], [3.937, 10.388, 23.809], [6.637, 6.151, 23.767], [6.927, 2.096, 23.743], [1.41, 10.528, 23.849], [4.079, 6.487, 23.804], [5.135, 0.625, 23.769], [7.982, 9.001, 23.762], [2.422, 4.85, 23.869]]}}], "notes_on_the_results": {"notes": ["the search could add or remove atoms at the chemical potentials given, as if from a reservoir, and the interface energy includes what that gained; had the two crystals been their only source, with pure elements left over or the alloy's proportions shifted, the same cells would give 0.88 J/m², or less if those elements reacted in turn", "along (001) this ordered alloy is a stack of pure planes, and the search tried only three of each face's four endings, so which parent compound's layer meets the contact, and a surplus of up to a plane, may come from that limit or from only a slight preference"]}, "run_times": ["structure search with the learned potential PET-MAD (237 atoms): 1,953 s on 16 vCPUs (AMD EPYC).", "r²SCAN relaxation in our DFT code (237 atoms): 357 s on 60 vCPUs (Intel Xeon).", "r²SCAN single point in our DFT code (237 atoms): 1,734 s on 60 vCPUs (Intel Xeon)."]}